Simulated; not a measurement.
{"formula": "NbIrSi", "space_group": "Pnma", "property": "electric field gradients and quadrupole couplings", "method": {"name": "r²SCAN", "program": "dft", "known_error": "These runs use's own PAW data, which differ from the ground state's."}, "notes": ["The gradients are for atoms at rest. Vzz is the tensor's principal value of largest size. A coupling is the size of eQVzz/h, for the isotope's tabulated quadrupole moment Q (Stone, IAEA, INDC(NDS)-0833, 2021).", "Spin–orbit coupling is left out, which can move the gradients at and beside Ir. In our tests it moved some heavy elements' by next to nothing, and Bi's in Bi₂Se₃ by over half."], "caution": "Some of these results are doubtful; see the notes after them.", "structure": {"cell": {"a": 6.436, "b": 3.788, "c": 7.282}, "sites": [["Nb", "4c", 0.0237, 0.25, 0.1719], ["Ir", "4c", 0.1453, 0.25, 0.564], ["Si", "4c", 0.2703, 0.25, 0.8757]], "relaxed_in": "r²SCAN", "starting_structure": "a measured one from the Crystallography Open Database"}, "values": {"sites": {"Nb": {"Vzz_1e21_V_per_m2": -5.32, "asymmetry": 0.19, "isotope": "93Nb", "quadrupole_coupling_size_MHz": 41.2, "highest_NQR_line_MHz": 6.85}, "Ir": {"Vzz_1e21_V_per_m2": 4.49, "asymmetry": 0.91, "Vzz_axis": "at 86° to its shortest bond (to Si)", "isotope": "191Ir", "quadrupole_coupling_size_MHz": 88.5, "highest_NQR_line_MHz": 50.0}, "Si": {"Vzz_1e21_V_per_m2": 0.81, "asymmetry": 0.49}}}, "ground_state": {"method": "r²SCAN", "program": "dft", "energy_above_hull_meV_per_atom": 0, "magnetic_order": "none"}, "notes_on_the_results": {"notes": ["By Löwdin's projections in the DFT code, Ir's d orbitals hold 8.03 electrons, and dxy + dx²−y² − (dxz + dyz)/2 − dz² is +0.02, with z along the axis of Vzz. These counts move charge from anions to cations, so they compare only between sites with like neighbours, and to about 0.03 electron. A positive imbalance makes Vzz more positive, but uneven p orbitals, which aren't counted, often outweigh it.", "The gradient at Ir is less sure than the known error says.", "At Nb and Si, a coarser mesh of k-points may change the gradient by up to a quarter, or by 0.04 × 10²¹ V/m² where it is small.", "Where the asymmetry is near 1, Vzz's sign and axis say little."]}, "run_times": {"this_property": ["r²SCAN single point with electric field gradients (12 atoms, 1,008 k-points): 47 s on 4 vCPUs (Intel Xeon).", "r²SCAN single point with electric field gradients on a coarser k-mesh as a check (12 atoms, 500 k-points): 34 s on 4 vCPUs (Intel Xeon).", "r²SCAN single point (12 atoms, 500 k-points): 19 s on 4 vCPUs (AMD EPYC).", "Together these used 6.7 vCPU-minutes."]}}